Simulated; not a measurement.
{"series": "dissociative adsorption, as the crystal changes (reaction: N₂H₄(g) → N₂H₃* + H*; face: (10-10); cover of the other sites: none; site: two bonded surface atoms)", "what_changes": "the crystal", "about": "These values are gathered from the members' own records, and the series may have further members that aren't given here. A pair of members is compared in the methods that have both. The methods disagree on it if two put it in opposite orders, each by more than any stated margin, and it's otherwise too close to tell if one is within that margin. Signs are counted likewise. A percentage is null where the mean size is within the margin. Agreement between methods doesn't show that they're right.", "quantities": [{"quantity": "the barrier from the lowest earlier minimum on the surface to the saddle, in eV", "methods_and_checks": ["Plane-wave PAW DFT on slabs in the DFT code, with no zero-point terms. A learned potential proposed the structures, r²SCAN+rVV10 converged them, and any other method is a single point on those. This sort of step missed our check against measurements. Against 3 measured activation energies of hydrides' and HCl's sticking on Si(001) and Ge(001), with zero-point terms added and the lowest of our mechanisms for each, r²SCAN+rVV10 was off by 0.33 eV on average (98% of their mean size), and too low in each. On the same structures the error was 0.26 eV (77%) in HSE06-D3(BJ), 0.21 eV (62%) in rev-vdW-DF2, 0.19 eV (57%) in RPBE. An apparent activation energy of sticking is only a rough measure of the saddle's energy from the gas. RPBE has no dispersion term, so can put a state that dispersion binds, as it does a large adsorbed molecule, far too high. The methods' agreement is therefore also counted without it."], "members": [{"member": "AlN, at two bonded surface atoms (bare Al and bare N)", "r²SCAN+rVV10": 0.48, "HSE06-D3(BJ)": 0.5, "rev-vdW-DF2": 0.5, "RPBE": 0.47, "ωB97M-V": 0.54}, {"member": "GaN, at two bonded surface atoms (bare Ga and bare N)", "r²SCAN+rVV10": 0.63, "HSE06-D3(BJ)": 0.63, "rev-vdW-DF2": 0.66, "RPBE": 0.62, "ωB97M-V": 0.7}, {"member": "InN, at two bonded surface atoms (bare In and bare N)", "r²SCAN+rVV10": 0.66, "HSE06-D3(BJ)": 0.64, "rev-vdW-DF2": 0.7, "RPBE": 0.64}], "agreement": {"margin": 0.03, "all methods but RPBE": {"on_each_member's_sign": {"agree": 3, "disagree": 0}, "on_each_pair's_order": {"agree": 2, "disagree": 0, "too_close_to_tell": 1}}, "all methods": {"on_each_member's_sign": {"agree": 3, "disagree": 0}, "on_each_pair's_order": {"agree": 2, "disagree": 0, "too_close_to_tell": 1}}, "HSE06-D3(BJ) against r²SCAN+rVV10": {"on_each_member's_sign": {"agree": 3, "disagree": 0}, "on_each_pair's_order": {"agree": 2, "disagree": 0, "too_close_to_tell": 1}, "mean_difference": 0.0, "mean_absolute_difference_as_percent_of_the_mean_size": 2.3, "mean_absolute_difference_in_changes_between_members_as_percent_of_their_mean_size": 22.2}, "rev-vdW-DF2 against r²SCAN+rVV10": {"on_each_member's_sign": {"agree": 3, "disagree": 0}, "on_each_pair's_order": {"agree": 2, "disagree": 0, "too_close_to_tell": 1}, "mean_difference": 0.03, "mean_absolute_difference_as_percent_of_the_mean_size": 5.1, "mean_absolute_difference_in_changes_between_members_as_percent_of_their_mean_size": 11.1}, "ωB97M-V against r²SCAN+rVV10": {"on_each_member's_sign": {"agree": 2, "disagree": 0}, "on_each_pair's_order": {"agree": 1, "disagree": 0}, "mean_difference": 0.065, "mean_absolute_difference_as_percent_of_the_mean_size": 11.7, "mean_absolute_difference_in_changes_between_members_as_percent_of_their_mean_size": 6.7}, "RPBE against r²SCAN+rVV10": {"on_each_member's_sign": {"agree": 3, "disagree": 0}, "on_each_pair's_order": {"agree": 2, "disagree": 0, "too_close_to_tell": 1}, "mean_difference": -0.0133, "mean_absolute_difference_as_percent_of_the_mean_size": 2.3, "mean_absolute_difference_in_changes_between_members_as_percent_of_their_mean_size": 5.6}}}, {"quantity": "the largest rise on the whole way from the reactants to the products, any desorption included, in eV", "methods_and_checks": ["Plane-wave PAW DFT on slabs in the DFT code, with no zero-point terms. A learned potential proposed the structures, r²SCAN+rVV10 converged them, and any other method is a single point on those. This sort of step missed our check against measurements. Against 3 measured activation energies of hydrides' and HCl's sticking on Si(001) and Ge(001), with zero-point terms added and the lowest of our mechanisms for each, r²SCAN+rVV10 was off by 0.33 eV on average (98% of their mean size), and too low in each. On the same structures the error was 0.26 eV (77%) in HSE06-D3(BJ), 0.21 eV (62%) in rev-vdW-DF2, 0.19 eV (57%) in RPBE. An apparent activation energy of sticking is only a rough measure of the saddle's energy from the gas. RPBE has no dispersion term, so can put a state that dispersion binds, as it does a large adsorbed molecule, far too high. The methods' agreement is therefore also counted without it."], "members": [{"member": "AlN, at two bonded surface atoms (bare Al and bare N)", "r²SCAN+rVV10": 0.48, "HSE06-D3(BJ)": 0.5, "rev-vdW-DF2": 0.5, "RPBE": 0.47, "ωB97M-V": 0.54}, {"member": "GaN, at two bonded surface atoms (bare Ga and bare N)", "r²SCAN+rVV10": 0.63, "HSE06-D3(BJ)": 0.63, "rev-vdW-DF2": 0.66, "RPBE": 0.62, "ωB97M-V": 0.7}, {"member": "InN, at two bonded surface atoms (bare In and bare N)", "r²SCAN+rVV10": 0.66, "HSE06-D3(BJ)": 0.64, "rev-vdW-DF2": 0.7, "RPBE": 0.64}], "agreement": {"margin": 0.03, "all methods but RPBE": {"on_each_member's_sign": {"agree": 3, "disagree": 0}, "on_each_pair's_order": {"agree": 2, "disagree": 0, "too_close_to_tell": 1}}, "all methods": {"on_each_member's_sign": {"agree": 3, "disagree": 0}, "on_each_pair's_order": {"agree": 2, "disagree": 0, "too_close_to_tell": 1}}, "HSE06-D3(BJ) against r²SCAN+rVV10": {"on_each_member's_sign": {"agree": 3, "disagree": 0}, "on_each_pair's_order": {"agree": 2, "disagree": 0, "too_close_to_tell": 1}, "mean_difference": 0.0, "mean_absolute_difference_as_percent_of_the_mean_size": 2.3, "mean_absolute_difference_in_changes_between_members_as_percent_of_their_mean_size": 22.2}, "rev-vdW-DF2 against r²SCAN+rVV10": {"on_each_member's_sign": {"agree": 3, "disagree": 0}, "on_each_pair's_order": {"agree": 2, "disagree": 0, "too_close_to_tell": 1}, "mean_difference": 0.03, "mean_absolute_difference_as_percent_of_the_mean_size": 5.1, "mean_absolute_difference_in_changes_between_members_as_percent_of_their_mean_size": 11.1}, "ωB97M-V against r²SCAN+rVV10": {"on_each_member's_sign": {"agree": 2, "disagree": 0}, "on_each_pair's_order": {"agree": 1, "disagree": 0}, "mean_difference": 0.065, "mean_absolute_difference_as_percent_of_the_mean_size": 11.7, "mean_absolute_difference_in_changes_between_members_as_percent_of_their_mean_size": 6.7}, "RPBE against r²SCAN+rVV10": {"on_each_member's_sign": {"agree": 3, "disagree": 0}, "on_each_pair's_order": {"agree": 2, "disagree": 0, "too_close_to_tell": 1}, "mean_difference": -0.0133, "mean_absolute_difference_as_percent_of_the_mean_size": 2.3, "mean_absolute_difference_in_changes_between_members_as_percent_of_their_mean_size": 5.6}}}, {"quantity": "the saddle's energy from the gas, in eV", "methods_and_checks": ["Plane-wave PAW DFT on slabs in the DFT code, with no zero-point terms. A learned potential proposed the structures, r²SCAN+rVV10 converged them, and any other method is a single point on those. This sort of step missed our check against measurements. Against 3 measured activation energies of hydrides' and HCl's sticking on Si(001) and Ge(001), with zero-point terms added and the lowest of our mechanisms for each, r²SCAN+rVV10 was off by 0.33 eV on average (98% of their mean size), and too low in each. On the same structures the error was 0.26 eV (77%) in HSE06-D3(BJ), 0.21 eV (62%) in rev-vdW-DF2, 0.19 eV (57%) in RPBE. An apparent activation energy of sticking is only a rough measure of the saddle's energy from the gas. RPBE has no dispersion term, so can put a state that dispersion binds, as it does a large adsorbed molecule, far too high. The methods' agreement is therefore also counted without it."], "members": [{"member": "AlN, at two bonded surface atoms (bare Al and bare N)", "r²SCAN+rVV10": -2.22, "HSE06-D3(BJ)": -2.19, "rev-vdW-DF2": -2.04, "RPBE": -1.33, "ωB97M-V": -2.07}, {"member": "GaN, at two bonded surface atoms (bare Ga and bare N)", "r²SCAN+rVV10": -1.56, "HSE06-D3(BJ)": -1.47, "rev-vdW-DF2": -1.35, "RPBE": -0.61, "ωB97M-V": -1.41}, {"member": "InN, at two bonded surface atoms (bare In and bare N)", "r²SCAN+rVV10": -1.26, "HSE06-D3(BJ)": -1.18, "rev-vdW-DF2": -1.05, "RPBE": -0.39}], "agreement": {"margin": 0.03, "all methods but RPBE": {"on_each_member's_sign": {"agree": 3, "disagree": 0}, "on_each_pair's_order": {"agree": 3, "disagree": 0}}, "all methods": {"on_each_member's_sign": {"agree": 3, "disagree": 0}, "on_each_pair's_order": {"agree": 3, "disagree": 0}}, "HSE06-D3(BJ) against r²SCAN+rVV10": {"on_each_member's_sign": {"agree": 3, "disagree": 0}, "on_each_pair's_order": {"agree": 3, "disagree": 0}, "mean_difference": 0.0667, "mean_absolute_difference_as_percent_of_the_mean_size": 4.0, "mean_absolute_difference_in_changes_between_members_as_percent_of_their_mean_size": 6.2}, "rev-vdW-DF2 against r²SCAN+rVV10": {"on_each_member's_sign": {"agree": 3, "disagree": 0}, "on_each_pair's_order": {"agree": 3, "disagree": 0}, "mean_difference": 0.2, "mean_absolute_difference_as_percent_of_the_mean_size": 11.9, "mean_absolute_difference_in_changes_between_members_as_percent_of_their_mean_size": 3.1}, "ωB97M-V against r²SCAN+rVV10": {"on_each_member's_sign": {"agree": 2, "disagree": 0}, "on_each_pair's_order": {"agree": 1, "disagree": 0}, "mean_difference": 0.15, "mean_absolute_difference_as_percent_of_the_mean_size": 7.9, "mean_absolute_difference_in_changes_between_members_as_percent_of_their_mean_size": 0.0}, "RPBE against r²SCAN+rVV10": {"on_each_member's_sign": {"agree": 3, "disagree": 0}, "on_each_pair's_order": {"agree": 3, "disagree": 0}, "mean_difference": 0.903, "mean_absolute_difference_as_percent_of_the_mean_size": 53.8, "mean_absolute_difference_in_changes_between_members_as_percent_of_their_mean_size": 8.3}}}, {"quantity": "the adsorption energy, in eV", "methods_and_checks": ["Plane-wave PAW DFT on slabs in the DFT code, with no zero-point terms. A learned potential proposed the structures, r²SCAN+rVV10 converged them, and any other method is a single point on those. This sort of step missed our check against measurements. Against 3 measured activation energies of hydrides' and HCl's sticking on Si(001) and Ge(001), with zero-point terms added and the lowest of our mechanisms for each, r²SCAN+rVV10 was off by 0.33 eV on average (98% of their mean size), and too low in each. On the same structures the error was 0.26 eV (77%) in HSE06-D3(BJ), 0.21 eV (62%) in rev-vdW-DF2, 0.19 eV (57%) in RPBE. An apparent activation energy of sticking is only a rough measure of the saddle's energy from the gas. RPBE has no dispersion term, so can put a state that dispersion binds, as it does a large adsorbed molecule, far too high. The methods' agreement is therefore also counted without it."], "members": [{"member": "AlN, at two bonded surface atoms (bare Al and bare N)", "r²SCAN+rVV10": -2.71, "HSE06-D3(BJ)": -2.68, "rev-vdW-DF2": -2.55, "RPBE": -1.8, "ωB97M-V": -2.61}, {"member": "GaN, at two bonded surface atoms (bare Ga and bare N)", "r²SCAN+rVV10": -2.18, "HSE06-D3(BJ)": -2.11, "rev-vdW-DF2": -2.01, "RPBE": -1.23, "ωB97M-V": -2.11}, {"member": "InN, at two bonded surface atoms (bare In and bare N)", "r²SCAN+rVV10": -1.92, "HSE06-D3(BJ)": -1.81, "rev-vdW-DF2": -1.74, "RPBE": -1.03}], "agreement": {"margin": 0.03, "all methods but RPBE": {"on_each_member's_sign": {"agree": 3, "disagree": 0}, "on_each_pair's_order": {"agree": 3, "disagree": 0}}, "all methods": {"on_each_member's_sign": {"agree": 3, "disagree": 0}, "on_each_pair's_order": {"agree": 3, "disagree": 0}}, "HSE06-D3(BJ) against r²SCAN+rVV10": {"on_each_member's_sign": {"agree": 3, "disagree": 0}, "on_each_pair's_order": {"agree": 3, "disagree": 0}, "mean_difference": 0.07, "mean_absolute_difference_as_percent_of_the_mean_size": 3.1, "mean_absolute_difference_in_changes_between_members_as_percent_of_their_mean_size": 10.1}, "rev-vdW-DF2 against r²SCAN+rVV10": {"on_each_member's_sign": {"agree": 3, "disagree": 0}, "on_each_pair's_order": {"agree": 3, "disagree": 0}, "mean_difference": 0.17, "mean_absolute_difference_as_percent_of_the_mean_size": 7.5, "mean_absolute_difference_in_changes_between_members_as_percent_of_their_mean_size": 2.5}, "ωB97M-V against r²SCAN+rVV10": {"on_each_member's_sign": {"agree": 2, "disagree": 0}, "on_each_pair's_order": {"agree": 1, "disagree": 0}, "mean_difference": 0.085, "mean_absolute_difference_as_percent_of_the_mean_size": 3.5, "mean_absolute_difference_in_changes_between_members_as_percent_of_their_mean_size": 5.7}, "RPBE against r²SCAN+rVV10": {"on_each_member's_sign": {"agree": 3, "disagree": 0}, "on_each_pair's_order": {"agree": 3, "disagree": 0}, "mean_difference": 0.917, "mean_absolute_difference_as_percent_of_the_mean_size": 40.4, "mean_absolute_difference_in_changes_between_members_as_percent_of_their_mean_size": 7.6}}}, {"quantity": "the reaction energy, in eV", "methods_and_checks": ["Plane-wave PAW DFT on slabs in the DFT code, with no zero-point terms. A learned potential proposed the structures, r²SCAN+rVV10 converged them, and any other method is a single point on those. This sort of step missed our check against measurements. Against 3 measured activation energies of hydrides' and HCl's sticking on Si(001) and Ge(001), with zero-point terms added and the lowest of our mechanisms for each, r²SCAN+rVV10 was off by 0.33 eV on average (98% of their mean size), and too low in each. On the same structures the error was 0.26 eV (77%) in HSE06-D3(BJ), 0.21 eV (62%) in rev-vdW-DF2, 0.19 eV (57%) in RPBE. An apparent activation energy of sticking is only a rough measure of the saddle's energy from the gas. RPBE has no dispersion term, so can put a state that dispersion binds, as it does a large adsorbed molecule, far too high. The methods' agreement is therefore also counted without it."], "members": [{"member": "AlN, at two bonded surface atoms (bare Al and bare N)", "r²SCAN+rVV10": -3.71, "HSE06-D3(BJ)": -3.72, "rev-vdW-DF2": -3.46, "RPBE": -2.78, "ωB97M-V": -3.71}, {"member": "GaN, at two bonded surface atoms (bare Ga and bare N)", "r²SCAN+rVV10": -3.15, "HSE06-D3(BJ)": -3.13, "rev-vdW-DF2": -2.88, "RPBE": -2.16, "ωB97M-V": -3.18}, {"member": "InN, at two bonded surface atoms (bare In and bare N)", "r²SCAN+rVV10": -2.84, "HSE06-D3(BJ)": -2.81, "rev-vdW-DF2": -2.54, "RPBE": -1.93}], "agreement": {"margin": 0.03, "all methods but RPBE": {"on_each_member's_sign": {"agree": 3, "disagree": 0}, "on_each_pair's_order": {"agree": 3, "disagree": 0}}, "all methods": {"on_each_member's_sign": {"agree": 3, "disagree": 0}, "on_each_pair's_order": {"agree": 3, "disagree": 0}}, "HSE06-D3(BJ) against r²SCAN+rVV10": {"on_each_member's_sign": {"agree": 3, "disagree": 0}, "on_each_pair's_order": {"agree": 3, "disagree": 0}, "mean_difference": 0.0133, "mean_absolute_difference_as_percent_of_the_mean_size": 0.6, "mean_absolute_difference_in_changes_between_members_as_percent_of_their_mean_size": 4.6}, "rev-vdW-DF2 against r²SCAN+rVV10": {"on_each_member's_sign": {"agree": 3, "disagree": 0}, "on_each_pair's_order": {"agree": 3, "disagree": 0}, "mean_difference": 0.273, "mean_absolute_difference_as_percent_of_the_mean_size": 8.5, "mean_absolute_difference_in_changes_between_members_as_percent_of_their_mean_size": 5.7}, "ωB97M-V against r²SCAN+rVV10": {"on_each_member's_sign": {"agree": 2, "disagree": 0}, "on_each_pair's_order": {"agree": 1, "disagree": 0}, "mean_difference": -0.015, "mean_absolute_difference_as_percent_of_the_mean_size": 0.4, "mean_absolute_difference_in_changes_between_members_as_percent_of_their_mean_size": 5.4}, "RPBE against r²SCAN+rVV10": {"on_each_member's_sign": {"agree": 3, "disagree": 0}, "on_each_pair's_order": {"agree": 3, "disagree": 0}, "mean_difference": 0.943, "mean_absolute_difference_as_percent_of_the_mean_size": 29.2, "mean_absolute_difference_in_changes_between_members_as_percent_of_their_mean_size": 9.2}}}]}